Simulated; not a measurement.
{"formula": "Cs2In2Bi2O", "space_group": "C2/m", "property": "orbital make-up of the electronic states", "method": {"name": "r²SCAN+rVV10, with Löwdin's projections of the states", "program": "our DFT code", "known_error": "In our tests on 61 crystals, our DFT code and VASP agreed within 0.05 eV on a centre and 1 point on a share nine times in ten, but another choice of orbitals often changes a share by 10 to 60% of itself, and typically moves a centre by 0.1 eV, or by 0.3 for an early metal's d and 0.7 for a metal's p."}, "notes": ["Our DFT code projects the states on free atoms' orbitals, made orthogonal by Löwdin's method, and our own script averages over energy, so counts and shares are approximate.", "A shell's centre is the mean energy of the middle 80% of its filled states, over all its element's atoms, and its marks are the means around their 10% and 90% points. Its count includes its share of the bonds, so a formally empty shell has one too.", "Energies are from the valence-band top, and states are counted down to −12 eV, or −17 for Cs 5p, In 5s and Bi 6s. A shell may have gaps between its marks, so its centre is a mean and needn't be a level. Weight in a distant band can pull a mark far out, and the centre too.", "The shares of the highest filled and the lowest empty state are means over any states that are degenerate with them. Those within 0.3 eV can differ, since a flatter band nearby can outweigh that state.", "The rest of the states lies in shells that aren't named, such as most elements' outer s, or in no orbital, as between the atoms. Most metals' empty p shells aren't projected on, so their neighbours' counts and shares take in part of that weight.", "The empty d shell of Cs isn't projected on, so the other atoms' shares take in part of that weight.", "These states are calculated without spin–orbit coupling, which would split Bi 6p, Cs 5p and In 5p, and could mix or swap the make-up of the band edges.", "The remaining notes are on the crystal's structure and ground state.", "The ground state's two gaps alone don't show whether spin–orbit coupling has inverted the bands.", "Without spin–orbit coupling, the gap in r²SCAN+rVV10 of a compound of Pb, Bi or Po can be far wider than the real one, as it is in PbTe and Bi₂Te₃.", "With spin–orbit coupling a gap in r²SCAN+rVV10 is usually too narrow, unless the bands are inverted, so it needn't be nearer the real one than the gap without."], "caution": "Some of these results are doubtful; see the notes after them.", "values": {"filled_shells": {"Cs 5p": {"electrons_per_atom": 5.9, "centre_eV": -9.04, "lower_mark_eV": -9.3, "upper_mark_eV": -8.8}, "In 5s": {"electrons_per_atom": 1.1, "centre_eV": -5.08, "lower_mark_eV": -8.8, "upper_mark_eV": -2.8}, "In 5p": {"electrons_per_atom": 1.5, "centre_eV": -3.52, "lower_mark_eV": -10.5, "upper_mark_eV": -0.9}, "Bi 6s": {"electrons_per_atom": 1.7, "centre_eV": -10.28, "lower_mark_eV": -11.1, "upper_mark_eV": -6.5}, "Bi 6p": {"electrons_per_atom": 3.7, "centre_eV": -1.57, "lower_mark_eV": -4.5, "upper_mark_eV": -0.4}, "O 2p": {"electrons_per_atom": 5.1, "centre_eV": -2.93, "lower_mark_eV": -5.6, "upper_mark_eV": -1.5}}, "shares_within_0.3_eV_of_the_valence_band_top_percent": {"Bi 6p": 82, "In 5p": 9, "O 2p": 4, "In 5s": 1, "the rest": 5}, "shares_within_0.3_eV_of_the_conduction_band_bottom_percent": {"Bi 6p": 42, "In 5s": 33, "In 5p": 8, "Bi 6s": 4, "the rest": 13}, "shares_of_the_highest_filled_state_percent": {"Bi 6p": 85, "O 2p": 6, "In 5p": 3, "Bi 6s": 1, "In 5s": 1, "the rest": 4}, "shares_of_the_lowest_empty_state_percent": {"Bi 6p": 40, "In 5s": 37, "In 5p": 7, "Bi 6s": 4, "the rest": 12}}, "structure": {"cell": {"a": 13.781, "b": 4.734, "c": 8.656, "beta": 121.93}, "sites": [["Cs", "4i", 0.4546, 0, 0.7104], ["In", "4i", 0.1697, 0, 0.0645], ["Bi", "4i", 0.1918, 0, 0.7358], ["O", "2a", 0, 0, 0]], "relaxed_in": "r²SCAN+rVV10", "starting_structure": "a calculated one from the Alexandria database"}, "ground_state": {"method": "r²SCAN+rVV10", "program": "our DFT code", "energy_above_hull_meV_per_atom": 21, "magnetic_order": "none"}, "notes_on_the_results": {"notes": ["What a shell has below the lowest energy that is counted, as in the 2s bands of N, O and F, is left out, so its count can be short. That limit may run through a band here, so the marks and centres of In 5p may depend on it.", "The highest energy at which Cs 5p holds most of the states is −8.77 eV, and the next band begins 2.55 eV above that."]}, "run_times": {"this_property": ["Our DFT code, r²SCAN+rVV10 single point with density of states (7 atoms, 7×7×7 k-mesh, 14×14×14 k-mesh for the density of states): 37 s on 16 vCPUs (AMD EPYC)."]}}